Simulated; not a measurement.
{"formula": "Ag4Zn2Sn", "space_group": "I4/mmm", "property": "plasma frequency and Fermi velocity", "method": {"name": "r²SCAN", "program": "The DFT code and BoltzTraP2 26.3.1", "known_error": "In our tests on 28 metals, its plasma frequencies missed the measured ones by 13% in the median and were mostly too high, most of all in the magnets Fe and FeSn, at 1.7 and 2.6 times the measured."}, "notes": ["BoltzTraP2 interpolated the bands from 1060 irreducible k-points. The sums over the Fermi surface are at 300 K, without spin–orbit coupling. The plasma frequency is Drude's, unscreened. All electrons are taken to have one mean free path λ, which isn't calculated. Correlations that make electrons heavier are left out.", "The remaining notes are on the crystal's structure and ground state.", "r²SCAN puts grey tin, the reference for Sn, about 0.1 eV per atom too far below white tin, the metal (against the real difference in Mehl et al., arXiv:2010.07168). So a metal's formation energy can be about 0.1 eV too high for each Sn atom, as our fit to measured intermetallics also finds, with a wide scatter. That changes its energy above the hull only where elemental Sn is a competing phase."], "structure": {"cell": {"a": 6.975, "c": 5.21}, "sites": [["Ag", "8h", 0.3008, 0.3008, 0], ["Zn", "4d", 0, 0.5, 0.25], ["Sn", "2a", 0, 0, 0]], "relaxed_in": "r²SCAN", "starting_structure": "a calculated one from the Alexandria database"}, "values": {"plasma_frequency_eV": 6.82, "rms_fermi_velocity_1e5_m_per_s": 10.4, "resistivity_times_mean_free_path_1e-16_ohm_m2": 11.6, "lowest_plasma_frequency_eV": 6.8, "highest_plasma_frequency_eV": 6.86, "resistivity_times_mean_free_path_along_best_axis_1e-16_ohm_m2": 11.3, "resistivity_times_mean_free_path_along_worst_axis_1e-16_ohm_m2": 11.7}, "ground_state": {"method": "r²SCAN", "program": "dft", "energy_above_hull_meV_per_atom": 117, "magnetic_order": "none"}, "notes_on_the_results": {"notes": ["The plasma frequency is 6.80 eV in the ab plane and 6.86 along c, with a root mean square of 6.82. On their own k-mesh, these sums have 0.30 states per eV and atom at the Fermi level.", "The resistivity times λ is 11.7 × 10⁻¹⁶ Ω m² in the ab plane and 11.3 along c, with a harmonic mean of 11.6.", "The remaining notes are on the crystal's structure and ground state.", "The crystal's relaxation began in space group C2/m with 7 atoms in the primitive cell, and ended within 0.03 Å of the higher symmetry of space group I4/mmm."]}, "run_times": {"this_property": ["r²SCAN single point with band energies, 2 runs (7 atoms, 320 k-points): 18 s (bands at 75 k-points) and 31 s (bands at 196 k-points) on 4 vCPUs (Intel Xeon).", "r²SCAN single point with band energies, 5 runs (7 atoms, 320 k-points): from 7 s to 24 s (both of those: bands at 320 k-points) on 16 vCPUs, summing to 69 s.", "BoltzTraP2, band interpolation and Boltzmann transport, 4 runs (7 atoms, 5 bands): from 14 s (434 irreducible k-points) to 28 s (1,060 irreducible k-points) on 4 vCPUs (AMD EPYC), summing to 80 s.", "Together these used 27 vCPU-minutes."]}}